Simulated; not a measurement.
{"formula": "FeVO4·H2O", "space_group": "P-1", "property": "electronic permittivity and Born charges", "method": {"name": "HSE06 perturbation theory, with the ions held, on the structure from r²SCAN+U (U = 2.5 eV on Fe and 1 eV on V), in its magnetic order", "program": "dft", "known_error": "In our tests of HSE06 on 15 magnetic insulators, beside four in which it gave no value or didn't finish, the electronic permittivity was typically 6% from the measured one, and no crystal's mean error was much over 10%, except in two compounds of Eu, whose values were 20 and 51% too high, but no tested crystal was molecular or hydrogen-bonded."}, "notes": ["The indices and the reflectance, at normal incidence, hold well below the gap and above the vibrations, and the polarisability is by Clausius and Mossotti's relation. A single permittivity is a mean over directions, and the single index and the reflectance follow from the mean electronic permittivity. The principal indices are listed lowest first, and the birefringence is their spread.", "Tensors have x along a and y in the plane of a and b, and a Born tensor is that of the atom at its site's listed position, with a row for each direction of the field. An element's sites are numbered in the structure's order.", "The structure's stability wasn't tested in HSE06.", "The remaining notes are on the crystal's structure and ground state.", "In our tests on oxides, the gap in r²SCAN with a U missed measured ones by 0.5 eV on average, and was about as often too wide as too narrow.", "r²SCAN+U can choose the wrong magnetic order, or give one to a crystal that really has none."], "values": {"electronic_permittivity": 4.06, "refractive_index": 2.01, "principal_refractive_indices": [1.968, 2.012, 2.061], "birefringence": 0.093, "reflectance_below_the_gap": 0.113, "electronic_polarisability_Å3_per_formula_unit": 11.5, "electronic_permittivity_tensor": [[4.05, 0.18, -0.02], [0.18, 4.06, -0.06], [-0.02, -0.06, 4.07]], "born_charges_e": [{"site": "Fe", "mean": 4.61, "tensor": [[4.57, 0.69, 0.25], [0.08, 4.41, -0.01], [-0.53, 0.05, 4.85]]}, {"site": "V", "mean": 4.51, "tensor": [[4.59, -0.18, -0.28], [0.32, 4.39, -0.24], [0.36, -0.34, 4.55]]}, {"site": "O1", "mean": -2.03, "tensor": [[-0.78, -0.09, -0.13], [-0.08, -0.76, -0.11], [-0.25, -0.23, -4.55]]}, {"site": "O2", "mean": -2.64, "tensor": [[-1.21, -0.85, 0.24], [-0.84, -3.96, 0.97], [0.4, 1.05, -2.74]]}, {"site": "O3", "mean": -2.2, "tensor": [[-3.03, 1.68, 0.45], [1.41, -2.47, -0.5], [0.32, -0.4, -1.11]]}, {"site": "O4", "mean": -1.22, "tensor": [[-1.36, 0.25, -0.01], [0.06, -1.48, 0.02], [0, -0.03, -0.81]]}, {"site": "O5", "mean": -2.23, "tensor": [[-3.83, -1.44, -0.47], [-1.2, -1.86, -0.14], [-0.44, -0.1, -0.99]]}, {"site": "H1", "mean": 0.6, "tensor": [[0.46, -0.39, 0.01], [-0.12, 0.9, 0.06], [0.07, -0.03, 0.46]]}, {"site": "H2", "mean": 0.59, "tensor": [[0.6, 0.33, -0.05], [0.35, 0.83, -0.06], [0.07, 0.02, 0.35]]}]}, "structure": {"cell": {"a": 5.478, "b": 5.654, "c": 6.654, "alpha": 100.65, "beta": 95.08, "gamma": 107.22}, "sites": [["Fe", "2i", 0.1354, 0.2206, 0.2006], ["V", "2i", 0.2407, 0.3772, 0.7454], ["O", "2i", 0.1192, 0.2631, 0.4956], ["O", "2i", 0.1237, 0.1365, 0.8811], ["O", "2i", 0.1456, 0.6334, 0.8353], ["O", "2i", 0.4095, 0.0344, 0.237], ["O", "2i", 0.4276, 0.5294, 0.2221], ["H", "2i", 0.3709, 0.8507, 0.2063], ["H", "2i", 0.4206, 0.8892, 0.8003]], "relaxed_in": "r²SCAN+U (U = 2.5 eV on Fe and 1 eV on V)", "starting_structure": "a measured one from the Crystallography Open Database"}, "ground_state": {"method": "r²SCAN+U", "program": "dft", "energy_above_hull_meV_per_atom": 0, "magnetic_order": "antiferromagnetic"}, "run_times": {"this_property": ["HSE06 single point (36 atoms, 18 k-points, spin-polarised): 80 s on 16 vCPUs (Intel Xeon).", "HSE06 DFPT permittivity and Born charges with their ground state (36 atoms, 18 k-points, further k-points of its own for the field's response, spin-polarised): 17 min on 32 vCPUs (Intel Xeon).", "Together these used 9.5 vCPU-hours."]}}